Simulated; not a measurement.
{"formula": "Cu2B2Se3S", "space_group": "C2", "property": "shifts of the vibrations at Γ with pressure", "method": {"name": "harmonic modes at Γ, from force constants by perturbation theory in r²SCAN, in cells with 2% less and more volume, with the shape and atoms relaxed", "program": "The DFT code, with our own scripts for the modes and their slopes", "known_error": "In our tests on 14 insulators without moments, half of 62 measured slopes, all under 10 cm⁻¹ per GPa, were met within 0.4, and nine in ten within 1.1."}, "notes": ["A Grüneisen parameter is −d ln ν/d ln V, and a slope is that times the frequency over the bulk modulus, both at zero pressure and 0 K.", "In our tests, two codes' Grüneisen parameters differed by up to 0.15 for lines above 170 cm⁻¹, and mostly by up to 0.4 for those from 90 to 150, and none under 90 was compared. For a line near 90 cm⁻¹ that pressure softens fast, they were −5.9 and −4.4.", "Polar modes are taken at their transverse frequencies.", "The cell's angles change too, so the axes' changes needn't add up to the volume's.", "The remaining notes are on the crystal's structure and ground state.", "r²SCAN puts Cu's and Ag's filled d levels too high, so such a compound's gap is typically 0.6 to 1.1 eV too narrow, and can close."], "values": {"highest_mode_slope_cm-1_per_GPa": 7.5, "highest_mode_gruneisen_parameter": 1.26, "least_gruneisen_parameter_of_modes_from_50_cm-1": -0.2, "modes": [{"frequency_cm-1": 78, "symmetry": "A", "allowed_in": "Raman and infrared", "gruneisen_parameter": -0.2, "slope_cm-1_per_GPa": -0.2, "kinetic_energy_and_motion": "Cu 64%, Se 32%"}, {"frequency_cm-1": 89, "symmetry": "B", "allowed_in": "Raman and infrared", "gruneisen_parameter": 0.5, "slope_cm-1_per_GPa": 0.5, "kinetic_energy_and_motion": "Cu 64%, Se 29%"}, {"frequency_cm-1": 117, "symmetry": "A", "allowed_in": "Raman and infrared", "gruneisen_parameter": 1.5, "slope_cm-1_per_GPa": 1.7, "kinetic_energy_and_motion": "Cu 90%"}, {"frequency_cm-1": 139, "symmetry": "B", "allowed_in": "Raman and infrared", "gruneisen_parameter": 1.4, "slope_cm-1_per_GPa": 1.9, "kinetic_energy_and_motion": "Cu 57%, Se 35%"}, {"frequency_cm-1": 164, "symmetry": "A", "allowed_in": "Raman and infrared", "gruneisen_parameter": 1.9, "slope_cm-1_per_GPa": 3.0, "kinetic_energy_and_motion": "Cu 53%, Se 44%"}, {"frequency_cm-1": 170, "symmetry": "B", "allowed_in": "Raman and infrared", "gruneisen_parameter": 2.02, "slope_cm-1_per_GPa": 3.3, "kinetic_energy_and_motion": "Cu 63%, Se 27%"}, {"frequency_cm-1": 215, "symmetry": "B", "allowed_in": "Raman and infrared", "gruneisen_parameter": 1.89, "slope_cm-1_per_GPa": 3.9, "kinetic_energy_and_motion": "Se 72%, Cu 27%"}, {"frequency_cm-1": 218, "symmetry": "A", "allowed_in": "Raman and infrared", "gruneisen_parameter": 1.7, "slope_cm-1_per_GPa": 3.6, "kinetic_energy_and_motion": "Se 77%, Cu 22%"}, {"frequency_cm-1": 221, "symmetry": "A", "allowed_in": "Raman and infrared", "gruneisen_parameter": 1.75, "slope_cm-1_per_GPa": 3.8, "kinetic_energy_and_motion": "Se 72%, Cu 27%"}, {"frequency_cm-1": 224, "symmetry": "B", "allowed_in": "Raman and infrared", "gruneisen_parameter": 1.17, "slope_cm-1_per_GPa": 2.5, "kinetic_energy_and_motion": "Se 86%"}, {"frequency_cm-1": 230, "symmetry": "B", "allowed_in": "Raman and infrared", "gruneisen_parameter": 1.25, "slope_cm-1_per_GPa": 2.8, "kinetic_energy_and_motion": "Se 87%"}, {"frequency_cm-1": 234, "symmetry": "A", "allowed_in": "Raman and infrared", "gruneisen_parameter": 1.29, "slope_cm-1_per_GPa": 2.9, "kinetic_energy_and_motion": "Se 89%"}, {"frequency_cm-1": 315, "symmetry": "B", "allowed_in": "Raman and infrared", "gruneisen_parameter": 1.1, "slope_cm-1_per_GPa": 3.4, "kinetic_energy_and_motion": "S 66%, Se 20%"}, {"frequency_cm-1": 319, "symmetry": "B", "allowed_in": "Raman and infrared", "gruneisen_parameter": 1.41, "slope_cm-1_per_GPa": 4.4, "kinetic_energy_and_motion": "S 76%, Se 16%"}, {"frequency_cm-1": 330, "symmetry": "A", "allowed_in": "Raman and infrared", "gruneisen_parameter": 1.3, "slope_cm-1_per_GPa": 4.2, "kinetic_energy_and_motion": "S 75%"}, {"frequency_cm-1": 492, "symmetry": "B", "allowed_in": "Raman and infrared", "gruneisen_parameter": 1.78, "slope_cm-1_per_GPa": 8.5, "kinetic_energy_and_motion": "B 88%"}, {"frequency_cm-1": 522, "symmetry": "A", "allowed_in": "Raman and infrared", "gruneisen_parameter": 1.73, "slope_cm-1_per_GPa": 8.8, "kinetic_energy_and_motion": "B 95%"}, {"frequency_cm-1": 541, "symmetry": "B", "allowed_in": "Raman and infrared", "gruneisen_parameter": 1.84, "slope_cm-1_per_GPa": 9.7, "kinetic_energy_and_motion": "B 84%; stretches B–S"}, {"frequency_cm-1": 578, "symmetry": "A", "allowed_in": "Raman and infrared", "gruneisen_parameter": 1.21, "slope_cm-1_per_GPa": 6.8, "kinetic_energy_and_motion": "B 97%"}, {"frequency_cm-1": 597, "symmetry": "B", "allowed_in": "Raman and infrared", "gruneisen_parameter": 1.3, "slope_cm-1_per_GPa": 7.5, "kinetic_energy_and_motion": "B 89%"}, {"frequency_cm-1": 614, "symmetry": "A", "allowed_in": "Raman and infrared", "gruneisen_parameter": 1.26, "slope_cm-1_per_GPa": 7.5, "kinetic_energy_and_motion": "B 88%; stretches B–S"}], "bulk_modulus_GPa": 103, "percent_change_of_axes_for_1_percent_of_volume": {"a": 0.33, "b": 0.31, "c": 0.35}}, "structure": {"cell": {"a": 10.737, "b": 5.263, "c": 5.166, "beta": 117.81}, "sites": [["Cu", "4c", 0.1166, 0, 0.8531], ["B", "4c", 0.1214, 0.4779, 0.3818], ["Se", "2a", 0, 0.6847, 0], ["Se", "4c", 0.2494, 0.233, 0.2929], ["S", "2b", 0, 0.29, 0.5]], "relaxed_in": "r²SCAN", "starting_structure": "a calculated one from the Open Quantum Materials Database"}, "ground_state": {"method": "r²SCAN", "program": "dft", "energy_above_hull_meV_per_atom": 43, "magnetic_order": "none"}, "notes_on_the_results": {"notes": ["A separate calculation of its harmonic spectrum, by frozen waves, found no imaginary mode at its own wavevectors."]}, "run_times": {"this_property": ["r²SCAN relaxation in a fixed cell, 7 runs (8 atoms, 288 k-points): from 8 s (2 steps) to 22 s (5 steps) on 16 vCPUs (AMD EPYC), summing to 1.9 min.", "r²SCAN DFPT Γ-point phonons with their ground state, 3 runs (8 atoms, 135 k-points): 14 to 20 s each on 16 vCPUs (AMD EPYC), summing to 52 s.", "Together these used 45 vCPU-minutes."]}}